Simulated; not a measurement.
{"formula": "NbFe2Pd6", "space_group": "C2/m", "property": "orbital make-up of the electronic states", "method": {"name": "r²SCAN, with Löwdin's projections of the states", "program": "our DFT code", "known_error": "In our tests on 61 crystals, our DFT code and VASP agreed within 0.05 eV on a centre and 1 point on a share nine times in ten, but another choice of orbitals often changes a share by 10 to 60% of itself, and typically moves a centre by 0.1 eV, or by 0.3 for an early metal's d and 0.7 for a metal's p."}, "notes": ["Our DFT code projects the states on free atoms' orbitals, made orthogonal by Löwdin's method, and our own script averages over energy, so counts and shares are approximate.", "A shell's centre is the mean energy of the middle 80% of its filled states, over all its element's atoms, and its marks are the means around their 10% and 90% points. Its count includes its share of the bonds, so a formally empty shell has one too.", "Energies are from the Fermi level, and states are counted down to −12 eV, or −17 for Nb 4d. A shell may have gaps between its marks, so its centre is a mean and needn't be a level. Weight in a distant band can pull a mark far out, and the centre too.", "Densities of states are of both spins, and are converged to about 5%, except beside narrow peaks and in dips. Those at the Fermi level are averaged over about 0.1 eV, so beside a steep edge they take in its tail.", "The rest of the states lies in shells that aren't named, such as most elements' outer s, or in no orbital, as between the atoms. Most metals' empty p shells aren't projected on, so their neighbours' counts and shares take in part of that weight.", "The remaining notes are on the crystal's structure and ground state.", "r²SCAN puts the magnetic metals Cr, Fe and Co too low in energy beside many of their compounds, so one that has been made can seem unstable, most of all where that element is among its competing phases.", "r²SCAN can give a metal moments that are too large, or that the real one lacks, and can choose the wrong order."], "values": {"filled_shells": {"Nb 4d": {"electrons_per_atom": 4.1, "centre_eV": -2.94, "lower_mark_eV": -5.4, "upper_mark_eV": -0.4}, "Fe 3d": {"electrons_per_atom": 6.4, "centre_eV": -3.46, "lower_mark_eV": -5.3, "upper_mark_eV": -0.9}, "Pd 4d": {"electrons_per_atom": 9.3, "centre_eV": -3.26, "lower_mark_eV": -5.2, "upper_mark_eV": -1.3}}, "states_at_the_fermi_level_per_eV_per_atom": 0.64, "mean_states_per_eV_per_atom_in_ranges_from_the_fermi_level": {"−1.5 to 0 eV": 0.95, "−0.3 to 0 eV": 0.6, "0 to 0.3 eV": 0.66, "0 to 1.5 eV": 0.78}, "shares_at_the_fermi_level_percent": {"Fe 3d": 30, "Pd 4d": 29, "Nb 4d": 20, "the rest": 21}, "states_at_the_fermi_level_per_eV_per_atom_of_its_element": {"Nb 4d": 1.14, "Fe 3d": 0.86, "Pd 4d": 0.28}}, "structure": {"cell": {"a": 8.937, "b": 3.737, "c": 8.327, "beta": 108.48}, "sites": [["Nb", "2a", 0, 0, 0], ["Fe", "4i", -0.0009, 0, 0.3423], ["Pd", "4i", 0.3365, 0, 0.1152], ["Pd", "4i", 0.3397, 0, 0.7749], ["Pd", "4i", 0.3391, 0, 0.4482]], "relaxed_in": "r²SCAN", "starting_structure": "a calculated one from the Alexandria database"}, "ground_state": {"method": "r²SCAN", "program": "our DFT code", "energy_above_hull_meV_per_atom": 35, "magnetic_order": "ferromagnetic"}, "notes_on_the_results": {"notes": ["Within 1.5 eV of the Fermi level the density of states, per eV and atom and averaged over about 0.1 eV, is highest (1.71) at −1.35 eV. Within 1.5 eV of the Fermi level it is lowest (0.50) at +0.55 eV."]}, "run_times": {"this_property": ["Our DFT code, r²SCAN single point with density of states (9 atoms, 11×11×11 k-mesh, 20×20×20 k-mesh for the density of states, spin-polarised): 5.6 min on 16 vCPUs (AMD EPYC)."]}}